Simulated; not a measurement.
{"formula": "La3ZnAlS7", "space_group": "P6_3", "property": "point defect", "of": {"defect": "N on S's site", "site": ["S", "2b", "1/3", "2/3", 0.7827]}, "method": {"name": "HSE06 supercell at one k-point, with the atoms held where r²SCAN left them after a search in PBEsol, and corrected for its size", "program": "VASP 6.6.1, with our DFT code for the band gap and the permittivities, and pydefect 0.10.1 for the correction", "known_error": "Only two deep acceptors' levels were checked, which were 0.06 and 0.13 eV deeper than measured; it binds localised holes less deeply than our study in r²SCAN, by up to 2 eV in the widest gaps."}, "notes": ["VASP then ran HSE06 on six of the defect's structures and on the perfect cell, with the atoms held. Those are the states that were stable in r²SCAN or might become so, and the hybrid hasn't tested any other charge. The valence-band top is the perfect cell's highest level, moved by r²SCAN's step from its k-point to the true top, and the gap of 3.3 eV is HSE06's by our DFT code.", "The remaining notes are on the crystal's structure and ground state.", "The gap in r²SCAN is typically 20 to 30% too narrow, by our tests."], "caution": "Some of these results are doubtful; see the notes after them.", "structure": {"cell": {"a": 10.277, "c": 6.118}, "sites": [["La", "6c", 0.1377, 0.3752, 0], ["Zn", "2a", 0, 0, 0.0635], ["Al", "2b", "1/3", "2/3", 0.4189], ["S", "2b", "1/3", "2/3", 0.7827], ["S", "6c", 0.0927, 0.2486, 0.5334], ["S", "6c", 0.1037, 0.5831, 0.2723]], "relaxed_in": "r²SCAN", "starting_structure": "a calculated one from the Materials Project"}, "values": {"host_band_gap_eV": 3.31, "stable_charges": [3, 0, -1], "transition_levels": [{"charges": "+3/0", "above_valence_band_eV": 0.45, "below_conduction_band_eV": 2.86}, {"charges": "0/-1", "above_valence_band_eV": 0.53, "below_conduction_band_eV": 2.78}]}, "ground_state": {"method": "r²SCAN", "program": "our DFT code", "energy_above_hull_meV_per_atom": 7, "magnetic_order": "none"}, "notes_on_the_results": {"notes": ["Charges from +3 to −1 were calculated, in a supercell of 48 atoms whose images lie 10.3 Å apart. There, at one mean-value k-point, away from Γ, VASP relaxed 20 defect structures with PBEsol, and then, with r²SCAN, the best at each charge that the defect held. A relaxation stops, often at its first step in the second functional, once it is predicted to gain under 4 meV more in the first or 8 meV in the second, and that gain is counted. One that runs out of steps may have up to 50 meV left. The size correction (after Kumagai and Oba) uses a static permittivity of 14.9 to 16.4 by axis. Of three sites it is on the one that is lowest at a charge of −1, by 0.02 and 0.57 eV in PBEsol. Its other charges were started only there, and on another site its levels may differ.", "As the Fermi level rises through the gap, the defect's charge goes from +3 to 0, then −1. (+3/0) lies 0.45 eV above the valence-band top and 2.86 eV below the conduction-band bottom. It takes more than one electron at once (negative U), and there the charge +2 lies 0.21 eV higher and +1 lies 0.76 eV higher. (0/−1) lies 0.53 eV above the valence-band top and 2.78 eV below the conduction-band bottom.", "Counting from the valence-band top, the study from r²SCAN's energies, in the same gap, has (+3/0) at 0.35 eV; (0/−1) at 0.49 eV. That study's energy at a charge of 0 isn't plain r²SCAN's, whose self-interaction tends to spread a carrier. The trapped hole's energy is taken from its orbital, as calculated in the same structure without that carrier.", "At a charge of −1, it has 1 Al at 1.86 Å and 3 La at 2.50 to 2.59 Å, where S had 1 Al at 2.23 Å and 3 La at 2.96 Å. At a charge of 0, with one unpaired electron and 82% of the atoms' spin on one N, it has 1 Al at 1.86 Å and 2 La at 2.54 Å, where S had 1 Al at 2.23 Å and 3 La at 2.96 Å (of which 1 La is now 3.62 Å away), and lies 0.4 Å off the site. At a charge of +3, it has 2 S at 1.76 to 1.81 Å and 2 La at 2.57 Å, where S had 1 Al at 2.23 Å and 3 La at 2.96 Å (of which 1 La is now 4.98 Å away and 1 Al is now 4.28 Å away), and lies 2.4 Å off the site.", "With self-interaction taken out, the study in r²SCAN traps a hole 0.49 eV from the valence-band top, at a charge of 0. Methods can differ by half an eV or more on such a carrier, even on one structure.", "Much of the conduction-band bottom lies on La, whose 4f levels r²SCAN misplaces, so the defect's levels are less sure than usual.", "At a charge of +3 it has moved so far that it is really an interstitial beside a vacancy. Only the nearest neighbours are listed, so longer bonds may be left out.", "HSE06 often makes so wide a gap too narrow, by a few tenths of an eV or, in the widest, by over 2 eV, so levels may lie further from one edge or both than is given, and one just inside the true gap may be missed.", "The remaining notes are on the crystal's structure and ground state.", "The crystal's relaxation moved far from the starting structure."]}, "run_times": {"this_property": ["Our DFT code, r²SCAN single point (24 atoms, 36 k-points): 20 s on 4 vCPUs (AMD EPYC).", "Our DFT code, HSE06 single point with band energies (24 atoms, 36 k-points, bands at 4 k-points): 4.5 min on 32 vCPUs (AMD EPYC).", "Our DFT code, r²SCAN single point with band energies (24 atoms, 45 k-points, bands at 4 k-points): 27 s on 4 vCPUs (AMD EPYC).", "Our DFT code, r²SCAN DFPT Γ-point phonons, permittivity and Born charges with their ground state (24 atoms, 45 k-points, further k-points of its own for the field's response): 2.3 min on 16 vCPUs (AMD EPYC).", "pydefect, finite-size charge corrections, 34 runs: 2 to 5 s each on 4 vCPUs, summing to 1.7 min.", "Its runs, timed or not, include those on the perfect crystal, and the semilocal search for the defect's structures."]}}